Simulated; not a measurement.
{"formula": "Li2CeAgBi2", "space_group": "P-3m1", "property": "refractive index and optical absorption", "method": {"name": "r²SCAN by independent particles, moved to HSE06's gap, without excitons, local fields, phonons or spin–orbit coupling", "program": "dft", "known_error": "We have no test on magnets, and in our tests on 54 other crystals with direct gaps over 1.2 eV, it missed the refractive index measured below the gap by 3% on average."}, "notes": ["In a magnet one shift for all transitions is crude, and those within an ion's own shell, which colour many such crystals, are missing. With Bi, spin–orbit coupling could lower the edge by anything from almost nothing to about 1.2 eV, and no value from this spectrum is corrected for that. If p, d or f levels of Bi form a band edge, spin–orbit coupling mixes them, which can brighten a weak or forbidden transition, though not one that parity forbids. r²SCAN misplaces the f levels of Ce, so the transitions from or to them are unreliable.", "Spin–orbit coupling, which is left out, splits a partly filled f shell, and may change the gap and this spectrum markedly.", "The onsets share the error of HSE06's gap. We have no test on such magnets, and in our tests on 44 magnetic insulators of 3d metals HSE06 missed the measured gap by 0.7 eV on average.", "The remaining notes are on the crystal's structure and ground state.", "r²SCAN leaves the 4f electron of trivalent Ce at the Fermi level, which can make an insulator a metal. A partly filled 4f shell has several states in r²SCAN, and a calculation can end in one that is up to 0.1 eV per atom above the lowest.", "In our tests on intermetallic compounds and pnictides of trivalent Ce, HSE06 narrowed the gap in over a third, and widened it in most others. So the gap in r²SCAN can be too wide as well as too narrow.", "r²SCAN can choose the wrong magnetic order, or give one to a crystal that really has none."], "caution": "Some of these results are doubtful; see the notes after them.", "structure": {"cell": {"a": 4.723, "c": 7.458}, "sites": [["Li", "2d", "1/3", "2/3", 0.3636], ["Ce", "1a", 0, 0, 0], ["Ag", "1b", 0, 0, 0.5], ["Bi", "2d", "1/3", "2/3", 0.7509]], "relaxed_in": "r²SCAN", "starting_structure": "a calculated one, made by putting other elements into a structure from the Materials Project or the Crystallography Open Database and relaxing it with the learned potential PET-OMat"}, "values": {"refractive_index_at_long_wavelengths": 4.58, "electronic_permittivity": 21.0, "refractive_index_at_589_nm": 3.93, "refractive_index_at_589_nm_by_polarisation": {"across c": 3.67, "along c": 4.41}, "birefringence_at_long_wavelengths": 0.004, "birefringence_at_589_nm": 0.768, "abbe_number": null, "onset_of_direct_absorption_at_1_per_μm_eV": 0.72, "onset_above_band_gap_eV": 0.35, "onset_of_direct_absorption_at_10_per_μm_eV": 0.96, "direct_absorption_at_589_nm_per_μm": 52, "efficiency_of_an_ideal_solar_cell_0.5_μm_thick_by_direct_absorption_percent": 7.3}, "ground_state": {"method": "r²SCAN", "program": "dft", "energy_above_hull_meV_per_atom": 25, "magnetic_order": "antiferromagnetic"}, "notes_on_the_results": {"notes": ["Every transition is moved down by 0.04 eV, which makes the least direct gap 0.60 eV, as in HSE06. The band gap in HSE06 is 0.37 eV, and without phonons nothing is absorbed between the two.", "The transition across r²SCAN's least direct gap is forbidden or nearly so: its Kane energy 2|p|²/m is under 0.01 eV. The first transition at that point whose mean Kane energy is 1 eV or more lies 0.47 eV higher.", "The polarisations' onsets lie close together: their spread, from where one reaches 1 per μm to where all do, is 0.02 eV.", "Up to 8 eV, the mean ε₂, smoothed by 0.1 eV, has a peak of 22 at 1.8 eV.", "Light of 589 nm lies above the direct gap, so the index there is the real part of a complex one, which we haven't tested and which can change fast with the wavelength. The mean index doesn't rise from 656 nm to 486, where it is 4.16 and 3.65, so it has no Abbe number.", "Sunlight (AM1.5G) offers 67.3 mA/cm² above the band gap of 0.37 eV, of which a film 500 nm thick on a mirror, with no reflection at its front, absorbs 59.8 by direct transitions. With only the radiative loss of a perfect absorber with that gap, a film's efficiency would be 7.3%.", "The order of its spins splits polarisations that the given structure makes alike, so the spread of the onsets is unsure, and the birefringence may owe something to that order."]}, "run_times": {"this_property": ["HSE06 single point with band energies, 2 runs (12 atoms, 45 k-points, bands at 13 k-points, spin-polarised): 8.8 to 14 min each on 16 vCPUs.", "PBEsol+U single point, 2 runs (12 atoms, 12 k-points, spin-polarised): 13 s to 3.3 min each on 4 vCPUs (Intel Xeon).", "PBEsol+U search for the lowest filling of the orbitals (12 atoms, 12 k-points, spin-polarised, light settings): 26 s on 4 vCPUs (Intel Xeon).", "r²SCAN single point with independent-particle optics, 2 runs (12 atoms, 378 k-points, spin-polarised): 2.3 min (1 k-point for the optics, 43 empty bands) and 37 min (78 empty bands, k·p interpolation between the k-points) on 16 vCPUs (AMD EPYC).", "Together these used 17 vCPU-hours."]}}